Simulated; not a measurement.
{"formula": "ScNiSn", "space_group": "P-62m", "property": "phonon spectrum", "method": {"name": "harmonic phonons by finite displacements in r²SCAN", "program": "Our DFT code for the forces and phonopy 4.13 for the interpolation, with our own scripts for the force constants and sums", "known_error": "In our tests of r²SCAN, 11 of 136 crystals with a measured structure had an imaginary mode, and in 7 crystals whose lowest mode was at 20i to 73i cm⁻¹, VASP's lay within 9 cm⁻¹ of it."}, "notes": ["The force constants are from frozen waves at 6 distinct wavevectors, on a superlattice that is at least 14 Å across.", "The electrons are smeared by 0.15 eV, which weakens any anomaly that comes from the Fermi surface.", "The zone's boundary is listed only where a wave doubles the cell.", "In a metal an imaginary mode can depend on the functional: in our test on a compound without moments, one of about 70i cm⁻¹ in r²SCAN was a real 75 in PBEsol.", "The k-points can move a metal's low modes far: in our tests a denser mesh raised one by half in one metal, and made a large imaginary one real in another.", "The dispersion's lines are in the reciprocal axes of the conventional cell, and run from Γ up to the wave that doubles the primitive cell. A point with * is interpolated, which is least sure for the lowest branches, and can make a real mode imaginary.", "A negative frequency is an imaginary one.", "The values leave out spin–orbit coupling."], "caution": "Some of these results are doubtful; see the notes after them.", "structure": {"cell": {"a": 7.188, "c": 3.529}, "sites": [["Sc", "3f", 0.396, 0, 0], ["Ni", "1a", 0, 0, 0], ["Ni", "2d", "1/3", "2/3", 0.5], ["Sn", "3g", 0.7297, 0, 0.5]], "relaxed_in": "r²SCAN", "starting_structure": "a calculated one from the Materials Project"}, "values": {"has_imaginary_modes": true, "most_imaginary_frequency_cm-1": -57, "most_imaginary_at": "A", "highest_frequency_cm-1": 270, "optical_frequencies_at_gamma_cm-1": [97, 122, 122, 126, 126, 126, 127, 132, 166, 166, 176, 176, 182, 182, 193, 193, 198, 206, 206, 216, 230, 242, 243, 243], "frequencies_at_zone_boundary_cm-1": {"A": [-57, 46, 94, 94, 101, 105, 105, 126, 126, 141, 152, 171, 171, 174, 180, 180, 180, 180, 185, 185, 221, 225, 237, 237, 247, 247, 270], "L": [-49, 1, 87, 95, 103, 108, 110, 119, 120, 130, 136, 161, 176, 178, 180, 183, 184, 185, 185, 201, 217, 221, 238, 238, 247, 251, 259], "M": [72, 77, 79, 88, 93, 116, 116, 118, 128, 135, 143, 159, 167, 179, 181, 182, 189, 193, 195, 196, 199, 211, 215, 216, 244, 249, 254]}, "dispersion_cm-1": {"(ζ, 0, 0)": {"ζ = 0": [0, 0, 0, 97, 122, 122, 126, 126, 126, 127, 132, 166, 166, 176, 176, 182, 182, 193, 193, 198, 206, 206, 217, 230, 242, 243, 243], "ζ = 1/4*": [40, 44, 69, 94, 104, 111, 118, 124, 128, 133, 144, 164, 167, 176, 180, 182, 186, 191, 198, 200, 200, 201, 216, 226, 243, 247, 248], "ζ = 1/2": [72, 77, 79, 88, 93, 116, 116, 118, 128, 135, 143, 159, 167, 179, 181, 182, 189, 193, 195, 196, 199, 211, 215, 216, 244, 249, 254]}, "(ζ, ζ, 0)": {"ζ = 0": [0, 0, 0, 97, 122, 122, 126, 126, 126, 127, 132, 166, 166, 176, 176, 182, 182, 193, 193, 198, 206, 206, 217, 230, 242, 243, 243], "ζ = 1/3*": [79, 80, 80, 88, 96, 96, 125, 125, 133, 133, 141, 159, 168, 168, 186, 191, 191, 193, 193, 193, 201, 208, 208, 217, 248, 248, 255], "ζ = 1/2": [72, 77, 79, 88, 93, 116, 116, 118, 128, 135, 143, 159, 167, 179, 181, 182, 189, 193, 195, 196, 199, 211, 215, 216, 244, 249, 254]}, "(0, 0, ζ)": {"ζ = 0": [0, 0, 0, 97, 122, 122, 126, 126, 126, 127, 132, 166, 166, 176, 176, 182, 182, 193, 193, 198, 206, 206, 217, 230, 242, 243, 243], "ζ = 1/4": [77, 77, 84, 86, 101, 101, 110, 115, 119, 119, 140, 170, 170, 177, 177, 187, 187, 197, 197, 202, 209, 221, 221, 229, 243, 243, 253], "ζ = 1/2": [-57, 46, 94, 94, 101, 105, 105, 126, 126, 141, 152, 171, 171, 174, 180, 180, 180, 180, 185, 185, 221, 225, 237, 237, 247, 247, 270]}}, "density_of_states": {"bin_width_cm-1": 20, "percent_of_modes": [0, 1, 3, 4, 9, 11, 11, 2, 13, 19, 9, 7, 11, 0], "percent_imaginary": 0.9}, "mean_frequency_cm-1": null, "zero_point_energy_meV_per_atom": null, "vibrational_entropy_J_per_K_mol_atoms": null, "isochoric_heat_capacity_J_per_K_mol_atoms": null}, "ground_state": {"method": "r²SCAN", "program": "our DFT code", "energy_above_hull_meV_per_atom": 0, "magnetic_order": "none"}, "notes_on_the_results": {"notes": ["The imaginary modes weren't calculated again with more k-points, although too few can make one where the bands are steep.", "There are imaginary modes at 2 of the 6 wavevectors that were calculated. The lowest calculated mode is 57i cm⁻¹ at A. It has 95% of its kinetic energy on Ni, and moves the atoms mostly along c. Ni moves furthest. So the crystal, as calculated, would distort at 0 K, unless zero-point motion prevents it. Heat can make such a structure stable, which harmonic phonons can't show.", "The sums over the modes don't count as values, since they need every mode to be real. With every imaginary mode, which is 0.9% of all, taken as a real one of the same size, the sums over the zone give a mean frequency of 162 cm⁻¹, a zero-point energy of 30.2 meV per atom, and at 298 K an entropy of 33.9 and a heat capacity of 23.6 J/(K·mol of atoms). The lowest gap in the spectrum runs from 152 to 159 cm⁻¹."]}, "run_times": {"this_property": ["Our DFT code, r²SCAN single point (9 atoms, 768 k-points): 33 s on 4 vCPUs (AMD EPYC).", "Our DFT code, r²SCAN single point, 39 runs: from 28 s (9 atoms, 768 k-points) to 3.6 min (36 atoms, 192 k-points) on 16 vCPUs, summing to 64 min.", "phonopy, phonon spectrum and thermal properties from given force constants (9 atoms): 2 s on 4 vCPUs (AMD EPYC).", "phonopy, phonon density of states from given force constants (9 atoms): 1 s on 4 vCPUs (AMD EPYC).", "phonopy, phonon dispersion from given force constants (9 atoms): 1 s on 4 vCPUs (AMD EPYC).", "Together these used 17 vCPU-hours."]}}